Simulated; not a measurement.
{"formula": "Au3Ga", "space_group": "Imm2", "property": "relaxed structure and formation energy", "method": {"name": "r²SCAN", "program": "dft", "known_error": "On alloys and other crystals with few anions or none in our tests, it missed measured formation enthalpies by 0.05 eV per atom and volumes by 1.5% on average. Its competing phases and elements may have used any of our builds. Put on one zero, their energies agreed within 0.13 meV per atom in nine of ten, but about one magnetic run in fifty ended in another state."}, "notes": ["A learned potential took the relaxation's first steps, and DFT finished it. No distortion of lower symmetry was looked for, except any that an order of spins or orbitals brings, so the crystal may be unstable against one.", "The values with spin–orbit coupling rest on a further run, with no atom moved. All the others leave it out.", "The hull is built from a list of measured and predicted phases of these elements, in the same method. Most of those were relaxed by a learned potential and then loosely by DFT, which in a few left the potential's cell as it was.", "In our tests the cohesive energies of 22 transition metals missed by 0.4 eV per atom on average, and a compound carries its elements' errors in proportion.", "The states at the Fermi level are averaged over about 0.1 eV.", "A label such as Au1 counts that element's sites, in the structure's order.", "The formation energy is relative to fcc Au and α-Ga."], "values": {"formation_energy_eV_per_atom": -0.06, "energy_above_hull_meV_per_atom": 57, "cohesive_energy_eV_per_atom": 3.34, "band_gap_eV": 0.0, "states_at_fermi_level_per_eV_per_atom": 0.3, "unenhanced_sommerfeld_coefficient_mJ_per_K2_per_mol_of_atoms": 0.71, "density_g_per_cm3": 15.76, "volume_Å3_per_atom": 17.4, "magnetic_order": "none", "formation_energy_with_spin_orbit_eV_per_atom": -0.061, "band_gap_with_spin_orbit_eV": 0.0, "states_at_fermi_level_with_spin_orbit_per_eV_per_atom": 0.3, "dimensions_of_bonding": 3, "is_polar": true, "nearest_neighbours_Å": {"Au–Ga": 2.63}, "neighbours": {"Au1": "4 Ga (2 at 2.70 and 2 at 3.37 Å) and 8 Au (2 at 2.88, 2 at 2.93 and 4 at 2.95 Å)", "Au2": "3 Ga (2 at 2.63 and 1 at 3.08 Å) and 9 Au at 2.88 to 3.08 Å [anticuboctahedron]", "Ga": "10 Au (6 at 2.63 to 2.70 and 4 at 3.08 to 3.37 Å) and 2 Ga at 2.88 Å [distorted anticuboctahedron]"}, "lowest_mixture_of_other_formulas": [{"formula": "Au3Ga2", "space_group": "Pnma", "share_of_atoms": 0.625, "formation_energy_eV_per_atom": -0.187, "structure_is_from": "Alexandria"}, {"formula": "Au", "share_of_atoms": 0.375}], "energy_above_that_mixture_meV_per_atom": 57}, "structure": {"cell": {"a": 2.878, "b": 9.061, "c": 5.338}, "sites": [["Au", "2a", 0, 0, 0], ["Au", "4d", 0, 0.2214, 0.4004], ["Ga", "2b", 0, 0.5, 0.0713]], "relaxed_in": "r²SCAN", "before_relaxation": {"source": "a calculated one from the Alexandria database", "space_group": "Imm2", "cell": {"a": 2.961, "b": 9.108, "c": 5.305}, "sites": [["Au", "2a", 0, 0, 0], ["Au", "4d", 0, 0.2266, 0.39], ["Ga", "2b", 0, 0.5, 0.0577]]}}, "notes_on_the_results": {"notes": ["Another structure of this formula, one from Alexandria in space group Cmcm, lies 34 meV per atom below the crystal. That structure has a formation energy of −0.094 eV per atom and 17.3 Å³ per atom, and is listed with 8 atoms in its primitive cell. On its own mesh of k-points, that structure's gap is zero in r²SCAN.", "No lower state came from starting with parallel spins."]}, "run_times": {"relaxation_and_ground_state": ["The learned potential PET-MAD, first guess at the structure, which DFT may not use (4 atoms): 11 s on 4 vCPUs (AMD EPYC).", "r²SCAN single point, 4 runs (4 atoms): from 7 s (135 k-points, spin-polarised) to 16 s (540 k-points, spin-polarised, light settings) on 4 vCPUs (AMD EPYC), summing to 43 s.", "r²SCAN relaxation (4 atoms, 540 k-points, 6 steps): 20 s on 4 vCPUs (AMD EPYC).", "r²SCAN relaxation (4 atoms, 3,072 k-points, 8 steps): 29 s on 16 vCPUs (AMD EPYC).", "r²SCAN single point with band energies (4 atoms, 768 k-points, bands at 485 k-points): 26 s on 4 vCPUs (AMD EPYC).", "r²SCAN single point with density of states (4 atoms, 2,560 k-points): 11 s on 16 vCPUs (AMD EPYC).", "r²SCAN+SOC single point with density of states (4 atoms, 2,560 k-points): 28 s on 16 vCPUs (AMD EPYC).", "Together these used 25 vCPU-minutes."]}}